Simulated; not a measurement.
{"stack_from_the_bottom_up": "Ru(10-10) | about 7.5 Cl atoms per nm² | Ru(10-10)", "subject": "The electrical resistance and the adhesion of a join that holds foreign atoms, such as an etch, a precursor or the air leaves, as at the floor of a via in a chip's wiring.", "series": ["Conductors on both sides of about 7.5 Cl atoms per nm² (what changes is the conductor)", "About 7.5 foreign atoms per nm² between two crystals of Ru(10-10) (what changes is their element)"], "method": {"structure": "Plane-wave PAW r²SCAN in our DFT code, at 0 K, with a smooth cutoff centred on 450 eV and no spin–orbit coupling. The slab has 109 atoms and 58 Å², with vacuum beyond it and a dipole correction. Its crystals share one plane lattice, at which each bulk was relaxed along the normal. Each lead's outer planes keep that bulk's spacing, and the upper ones move as one block. The rest was relaxed with 16 k-points in the plane and 0.2 eV of Gaussian smearing, without spin.", "search": "The learned potentials PET-MAD-XS and PET-MAD proposed forms, in 1,710 relaxations and short anneals. Those varied each crystal's translation and twin, the foreign atoms' places, and the number of each lead's atoms at its face (by whole formula units), which come from or go to its bulk. 4 of 4 independent searches ended within 0.01 J/m² of PET-MAD's lowest. r²SCAN relaxed 13 forms, and the lowest that kept both leads' crystals whole is given. The faces, their orientation and the repeat were chosen, and the foreign atoms were kept at the join and from forming a gas's molecules, so their loss wasn't tried.", "resistance": "Landauer transmission at zero bias between two semi-infinite perfect crystals, from plane-wave PAW DFT in our DFT code, in r²SCAN, PBEsol and LAK (the meta-GGA of Lebeda, Aschebrock and Kümmel), all on one structure. The junction's potential comes from a slab of 199 atoms, with about 15 Å or more of each crystal, k-points that span 38 Å or more, a Gaussian smearing of 0.1 eV and no search for lower electronic states. Each crystal's potential comes from a bulk run of its own. The plane waves fade out smoothly around 450 eV in r²SCAN, 390 eV in PBEsol and 570 eV in LAK. The conductance per area, G, is averaged over the electrons' energies at 300 K, with the atoms at rest, and is summed over 86 inequivalent k-points in r²SCAN, on a fixed mesh of 14×12. With G₁ and G₂ the perfect crystals' ballistic conductances, the specific resistance is 1/G − (1/G₁ + 1/G₂)/2, a formula that takes the arriving electrons' directions to be randomised. 1 fΩ m² is 10⁻¹⁵ Ω m².", "adhesion": "The work of separation is the least that was found for a cut at the join, with the foreign atoms free to take any place on either face, so a fast crack may need more. The leads' atoms only relax after each such move, though that can rebuild a face. None comes from or goes to the bulk on parting, so the faces keep any vacancies of the join. The potentials relaxed 706 partings, and r²SCAN their best 6. Those came from two independent searches, whose works agreed within 0.01 J/m². They tried other places for the foreign atoms only in cuts that ran among them or within about a plane of the nearest, though then from any depth, and only relaxed the other cuts. Each half keeps the stack's plane lattice, and was shaken and relaxed by r²SCAN, with no other search for reconstructions. The energies are single points with 30 k-points and 0.15 eV of smearing, extrapolated to none, each with a search for lower electronic states, which tries other magnetic orders in r²SCAN only. PBEsol and RPBE use r²SCAN's structures, scaled evenly to their own mean volume of the two leads."}, "checks_and_errors": {"resistance": "This method missed its lab check. On sharp joins of 27 pairs of elemental metals, the main method differed from the resistances measured in cold, mostly sputtered multilayers by a factor of 1.8 on average, with 16 too high, and several off by over threefold. A magnet counted by a quarter of the sum of its two spins' resistances. Without the 4 pairs that mix most in those samples the mean factor was 1.6. Where two pairs' measurements differ by over 75%, it ordered them rightly 83% of the time. Through a layer of h-BN it was many orders of magnitude under the one measurement, whose transferred sheet may not have been in clean contact. We found no usable measurement for a conducting liner, a residue or a compound's join. As a second code, SIESTA with TBtrans repeated 88 of our smaller junctions in PBEsol, on the same structures and by the same formula. Of those, 53 had a liner or residue, and 81 were drawn at random. It gave no result on 2 more. It hadn't finished 2 more. Our DFT code's whole resistance differed from SIESTA's by a median 1.9%, and by at most 17%.", "adhesion": "Works of adhesion missed our lab check, on 12 similar pairs, nearly all with Cu. Clean cells at 0 K differed from the measurements, most of which were made hot, by 99% of their size on average (10 too high).", "our_tests_of_these_stacks": "In 12 stacks, longer leads with refined k-points moved the resistance by under 4%, but by 9% through graphene. In eight, denser k-points moved the work by under 1%. The structure is far less sure. Nearly tied forms have differed twofold in resistance. In ten such joins a repeat of 1.6 to 2 times the area, with nearly the same amount, changed the resistance by a median 11% and by up to 33%. It changed the work by a median 11% and by up to 43%, except that the weakest join's doubled. Those changes include any misses of the searches. In 12 drawn at random, a search of twice the effort from another seed ended over 0.01 J/m² lower twice and higher twice, by up to 0.09 J/m² (about 4% of a typical work). ", "limits": "A join with foreign atoms is in the lowest form that was found with the conductors' faces free to rearrange, and not as a process would leave it. Leads of one conductor are aligned or twinned, so their clean join has no ordinary grain boundary and little or no resistance, whereas two conductors' has its own. The repeat is too small for wide islands. Semilocal functionals can make an oxide or a halide conduct too well."}, "layers_in_r²SCAN": {"lower Ru": {"crystal": "hcp", "surface_cells": 5, "principal_strains_in_the_plane_percent": [0.0, 0.0], "strain_along_the_normal_percent": 0.0}, "Cl": {"atoms": {"Cl": 4}, "atoms_per_nm2": 6.9, "range_of_their_heights_A": 0.58}, "upper Ru": {"crystal": "hcp", "surface_cells": 5, "principal_strains_in_the_plane_percent": [0.0, 0.0], "strain_along_the_normal_percent": 0.0, "least_angle_between_its_closest_rows_and_those_of_the_crystal_below_deg": 0}, "the_conductor's_atoms_at_the_join_beyond_two_perfect_faces": 5}, "resistance": {"by_method": {"r²SCAN": {"specific_resistance_fOhm_m2": 1.12, "conductance_per_fOhm_m2": 0.5485, "perfect_crystal's_ballistic_conductance_per_fOhm_m2": 1.41, "percent_of_channels_reflected": 61.2, "change_in_the_resistance_on_every_other_k_point_percent": 0.3}, "PBEsol": {"specific_resistance_fOhm_m2": 1.08, "conductance_per_fOhm_m2": 0.558, "perfect_crystal's_ballistic_conductance_per_fOhm_m2": 1.41, "percent_of_channels_reflected": 60.4, "change_in_the_resistance_on_every_other_k_point_percent": 0.3}, "LAK": {"specific_resistance_fOhm_m2": 1.16, "conductance_per_fOhm_m2": 0.5358, "perfect_crystal's_ballistic_conductance_per_fOhm_m2": 1.42, "percent_of_channels_reflected": 62.2, "change_in_the_resistance_on_every_other_k_point_percent": 0.4}}, "range_across_methods_as_percent_of_their_mean": 7.0, "what_it_adds_to_a_via_of_10_by_10_nm_in_r²SCAN_ohm": 11.2}, "adhesion": {"the weakest cut": {"work_of_separation_J_m2": {"r²SCAN": 1.78, "PBEsol": 2.27, "RPBE": 1.0}, "Cl_atoms_on_each_half": {"lower": 2, "upper": 2}, "outer_layers_of_each_relaxed_half_ending_at_its_face": {"lower": "5 Ru / 3 Ru / 2 Ru / 2 Cl", "upper": "5 Ru / 5 Ru / 2 Cl"}, "work_functions_of_the_parted_faces_in_r²SCAN_eV": {"lower half": 5.08, "upper half": 5.33}}}, "other_low_forms": [{"r²SCAN_energy_over_the_given_form_J_m2": 0.093, "the_conductor's_atoms_at_the_join_beyond_two_perfect_faces": 4, "r²SCAN_specific_resistance_fOhm_m2": 1.15}, {"r²SCAN_energy_over_the_given_form_J_m2": 0.105, "the_conductor's_atoms_at_the_join_beyond_two_perfect_faces": 6, "r²SCAN_specific_resistance_fOhm_m2": 0.876}], "with_copper_for_comparison": {"Cu(111) | about 7.5 Cl atoms per nm² | Cu(111)": {"specific_resistance_fOhm_m2": {"r²SCAN": 3.69, "PBEsol": 2.92, "LAK": 4.34}, "work_of_separation_J_m2": {"r²SCAN": 0.26, "PBEsol": 0.26}}}, "bonds_and_charges_in_r²SCAN": {"Cl": {"its_atoms": {"Cl": {"atoms": 4, "mean_bader_charge_e": -0.5, "mean_hirshfeld_moment_muB": 0.0}}, "their_neighbours": {"Cl-Cl": {"shortest_A": 2.82}, "Cl-Ru": {"shortest_A": 2.25, "within_2.96_A": {"for_each_atom": 4.2, "mean_A": 2.55}}}, "the_leads'_atoms_that_it_touches_beyond_that_range": {"Ru": {"atoms": 14, "mean_bader_charge_e": 0.09, "mean_hirshfeld_moment_muB": 0.0}}}, "the leads' deeper relaxed planes": {"lower Ru": {"Ru": {"atoms": 20, "mean_bader_charge_e": 0.01, "mean_hirshfeld_moment_muB": 0.0}}, "upper Ru": {"Ru": {"atoms": 20, "mean_bader_charge_e": 0.01, "mean_hirshfeld_moment_muB": 0.0}}}, "net_bader_charge_e_per_nm2": {"Cl": -3.5}}, "notes": ["From the bottom up, the repeat's layers of atoms around the Cl are 5 Ru / 5 Ru / 5 Ru / 3 Ru + 2 Cl / 2 Cl + 2 Ru / 5 Ru / 5 Ru / 5 Ru, with 1.5, 0.8, 1.7, 0.7, 1.6, 0.8 and 1.5 Å between their mean heights. The plane there that the fewest bonds between the leads' atoms cross has 44% as many as in the lower crystal, counting a bond as fading from 2.72 to 3.04 Å.", "r²SCAN found moments of up to 0.5 μB in the stack, 0.5 μB in the lower half and 0.7 μB in the upper half, counting the slab's far faces. The other methods' single points lost them, so those moments may be an artefact of r²SCAN."], "structure": {"about": "The relaxed slab. Its first 20 atoms and its next 20 are perfect crystal, which the lower and the upper lead continue.", "cell_A": [[6.8859, 0.0, 0.0], [3.1518, 8.3688, 0.0], [0.0, 0.0, 38.0]], "atoms_A": [["Ru", 7.657, 7.532, 9.623], ["Ru", 7.143, 2.511, 9.623], ["Ru", 2.895, 5.858, 9.623], ["Ru", 2.381, 0.837, 9.623], ["Ru", 5.019, 4.184, 9.623], ["Ru", 7.4, 5.021, 8.842], ["Ru", 0.0, 0.0, 8.842], ["Ru", 2.638, 3.348, 8.842], ["Ru", 5.276, 6.695, 8.842], ["Ru", 4.762, 1.674, 8.842], ["Ru", 8.719, 6.695, 7.281], ["Ru", 1.319, 1.674, 7.281], ["Ru", 3.957, 5.021, 7.281], ["Ru", 3.443, 0.0, 7.281], ["Ru", 6.081, 3.348, 7.281], ["Ru", 1.576, 4.184, 6.5], ["Ru", 4.214, 7.532, 6.5], ["Ru", 3.7, 2.511, 6.5], ["Ru", 6.338, 5.858, 6.5], ["Ru", 5.824, 0.837, 6.5], ["Ru", 5.275, 6.693, 27.697], ["Ru", 4.761, 1.672, 27.697], ["Ru", 7.399, 5.019, 27.697], ["Ru", -0.001, -0.002, 27.697], ["Ru", 2.637, 3.345, 27.697], ["Ru", 2.38, 0.835, 28.477], ["Ru", 5.018, 4.182, 28.477], ["Ru", 7.656, 7.53, 28.477], ["Ru", 7.142, 2.508, 28.477], ["Ru", 2.894, 5.856, 28.477], ["Ru", 4.213, 7.53, 30.039], ["Ru", 3.699, 2.508, 30.039], ["Ru", 6.337, 5.856, 30.039], ["Ru", 5.823, 0.835, 30.039], ["Ru", 1.575, 4.182, 30.039], ["Ru", 1.318, 1.672, 30.819], ["Ru", 3.956, 5.019, 30.819], ["Ru", 3.442, -0.002, 30.819], ["Ru", 6.08, 3.345, 30.819], ["Ru", 8.718, 6.693, 30.819], ["Ru", 1.332, 1.674, 16.626], ["Ru", 3.944, 5.021, 16.626], ["Ru", 3.467, 0.019, 16.566], ["Ru", 6.081, 3.348, 16.66], ["Ru", 8.695, 6.676, 16.566], ["Ru", 4.213, 7.532, 15.774], ["Ru", 3.695, 2.532, 15.883], ["Ru", 6.352, 5.837, 15.829], ["Ru", 5.81, 0.858, 15.829], ["Ru", 1.581, 4.163, 15.883], ["Ru", 2.396, 0.851, 14.323], ["Ru", 5.004, 4.179, 14.328], ["Ru", 7.657, 7.532, 14.327], ["Ru", 7.158, 2.516, 14.328], ["Ru", 2.879, 5.844, 14.323], ["Ru", 5.262, 6.7, 13.545], ["Ru", 4.781, 1.669, 13.547], ["Ru", 7.38, 5.026, 13.548], ["Ru", 0.014, -0.005, 13.544], ["Ru", 2.638, 3.348, 13.527], ["Ru", 3.444, 0.003, 11.96], ["Ru", 6.081, 3.348, 11.969], ["Ru", 8.717, 6.692, 11.96], ["Ru", 1.316, 1.675, 11.964], ["Ru", 3.96, 5.02, 11.964], ["Ru", 6.34, 5.857, 11.183], ["Ru", 5.821, 0.838, 11.183], ["Ru", 1.578, 4.184, 11.186], ["Ru", 4.214, 7.532, 11.177], ["Ru", 3.698, 2.511, 11.186], ["Ru", 1.569, 4.153, 20.655], ["Ru", 4.213, 7.529, 20.691], ["Ru", 3.705, 2.537, 20.654], ["Ru", 6.346, 5.783, 20.736], ["Ru", 5.815, 0.907, 20.735], ["Ru", 8.741, 6.697, 21.489], ["Ru", 1.313, 1.704, 21.463], ["Ru", 3.96, 4.986, 21.463], ["Ru", 3.419, -0.007, 21.489], ["Ru", 6.08, 3.345, 21.456], ["Ru", 7.391, 5.009, 22.998], ["Ru", 0.019, -0.006, 23.005], ["Ru", 2.637, 3.345, 23.026], ["Ru", 5.255, 6.696, 23.005], ["Ru", 4.769, 1.681, 22.997], ["Ru", 7.656, 7.529, 23.744], ["Ru", 7.156, 2.495, 23.784], ["Ru", 2.88, 5.863, 23.777], ["Ru", 2.394, 0.827, 23.777], ["Ru", 5.004, 4.195, 23.784], ["Ru", 6.344, 5.855, 25.348], ["Ru", 5.816, 0.836, 25.348], ["Ru", 1.576, 4.181, 25.354], ["Ru", 4.213, 7.53, 25.354], ["Ru", 3.698, 2.509, 25.354], ["Ru", 3.442, -0.002, 26.139], ["Ru", 6.08, 3.345, 26.129], ["Ru", 8.718, 6.692, 26.139], ["Ru", 1.312, 1.671, 26.137], ["Ru", 3.962, 5.02, 26.137], ["Cl", 4.798, 6.244, 18.464], ["Cl", 8.79, 6.614, 19.042], ["Cl", 3.378, 0.077, 19.042], ["Ru", 2.637, 3.347, 18.244], ["Ru", 5.026, 4.106, 19.121], ["Ru", 7.429, 4.954, 18.273], ["Ru", 7.135, 2.585, 19.12], ["Ru", 4.733, 1.74, 18.272], ["Cl", 0.486, 0.448, 18.464]]}, "run_times": ["r²SCAN relaxation of a bulk crystal, in our DFT code (2 atoms): 11 s on 16 vCPUs (AMD EPYC).", "r²SCAN relaxation of the bulk crystals on their common plane lattice, in our DFT code (2 atoms): 8 s on 16 vCPUs (Intel Xeon 6975P-C).", "search for the stack's forms with the learned potentials PET-MAD-XS and PET-MAD, 4 runs (109 atoms): 1,505 to 4,001 s each on 16 vCPUs (AMD EPYC, Intel Xeon).", "r²SCAN relaxation of the stack, in our DFT code, 13 runs (104 to 110 atoms): 338 to 2,016 s each on 16 vCPUs (AMD EPYC, AMD EPYC 9755, AMD EPYC 9R45, Intel Xeon, Intel Xeon 6975P-C).", "r²SCAN single point of a strained bulk crystal, in our DFT code (2 atoms): 15 s on 16 vCPUs (Intel Xeon 6975P-C).", "r²SCAN single point, in our DFT code, 2 runs (108 to 109 atoms): 2,858 to 3,192 s each on 32 vCPUs (Intel Xeon).", "r²SCAN single point, in our DFT code (110 atoms): 181 s on one H100.", "search for the weakest cut with the learned potentials PET-MAD-XS and PET-MAD, 2 runs (109 atoms): 268 to 360 s each on 16 vCPUs (AMD EPYC).", "r²SCAN relaxation of one of the parted halves, in our DFT code, 13 runs (51 to 58 atoms): 78 to 614 s each on 16 vCPUs (AMD EPYC, Intel Xeon).", "r²SCAN single point, in our DFT code, 3 runs (52 to 57 atoms): 1,544 to 8,948 s each on 16 vCPUs (AMD EPYC, Intel Xeon).", "PBEsol relaxation of a bulk crystal, in our DFT code (2 atoms): 11 s on 16 vCPUs (AMD EPYC).", "PBEsol single point, in our DFT code, 2 runs (52 to 57 atoms): 226 to 402 s each on 16 vCPUs (AMD EPYC, Intel Xeon).", "RPBE relaxation of a bulk crystal, in our DFT code (2 atoms): 9 s on 16 vCPUs (AMD EPYC).", "RPBE single point, in our DFT code, 2 runs (52 to 57 atoms): 447 to 686 s each on 16 vCPUs (Intel Xeon).", "PBEsol single point, in our DFT code (109 atoms): 991 s on 32 vCPUs (Intel Xeon).", "RPBE single point, in our DFT code (109 atoms): 988 s on 32 vCPUs (AMD EPYC 9755).", "r²SCAN transmission in our DFT code, 3 runs (198 to 200 atoms): 92 to 96 s each on one H100.", "PBEsol transmission in our DFT code (199 atoms): 96 s on one H100.", "LAK transmission in our DFT code (199 atoms): 129 s on one H100."]}